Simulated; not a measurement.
{"formula": "Sr2HfO4", "space_group": "I4/mmm", "property": "point defect", "of": {"defect": "Al on Hf's site"}, "method": {"name": "r²SCAN supercell at one k-point, searched from several starting structures in PBEsol, relaxed in VASP, given its energies by single points in our DFT code, corrected for its size, and set against HSE06's band edges", "program": "VASP 6.6.1 for the supercells' structures, with our DFT code for their energies, our DFT code for the band edges and the permittivity, and pydefect 0.10.1 for the correction", "known_error": "Twenty-four acceptors' levels were 0.26 eV from measured ones on average, and mostly too deep, and localised holes were up to 0.8 eV too deep; formation energies were 0.5 eV off for Schottky and Frenkel pairs, nearly all in halides, and a like calculation of neutral oxygen vacancies was 0.8 eV off. All those tests but the oxygen vacancies' had VASP's energies for the supercells, and not our DFT code's. The cells weren't relaxed again in our DFT code, which would usually change the energies only slightly. A capture's relaxation and emission peak are more sensitive to that."}, "notes": ["Charges from +3 to −1 were calculated, in a supercell of 63 atoms whose images lie 10.8 Å apart. There, at one mean-value k-point, away from Γ, VASP relaxed 16 defect structures with PBEsol, and then, with r²SCAN, the best at each charge that the defect held. A relaxation stops, often at its first step in the second functional, once it is predicted to gain under 4 meV more in the first or 8 meV in the second, and that gain is counted. One that runs out of steps may have up to 50 meV left. The size correction (after Kumagai and Oba) uses a static permittivity of 16 to 92 by axis.", "The remaining notes are on the crystal's structure and ground state.", "The gap in r²SCAN is typically 20 to 30% too narrow, by our tests."], "caution": "Some of these results are doubtful; see the notes after them.", "structure": {"cell": {"a": 4.09, "c": 12.745}, "sites": [["Sr", "4e", 0, 0, 0.3526], ["Hf", "2a", 0, 0, 0], ["O", "4c", 0, 0.5, 0], ["O", "4e", 0, 0, 0.1643]], "relaxed_in": "r²SCAN", "starting_structure": "a calculated one from the Materials Project"}, "values": {"host_band_gap_eV": 5.27, "stable_charges": [0, -1], "further_charges_may_be_stable": true, "transition_levels": [{"charges": "0/-1", "above_valence_band_eV": 1.19, "below_conduction_band_eV": 4.08, "kind": "hole localised at the defect"}], "formation_energy_with_fermi_level_at_valence_band_top_eV": {"+1": null, "0": 0.76, "-1": 1.96}, "formation_energy_with_fermi_level_in_mid_gap_eV": -0.68, "growth_for_these_energies": {"favours_the_defect": "most", "chemical_potentials_from_elements_at_0_K_eV": {"Al": -7.09, "Hf": -10.11}, "in_equilibrium_with": ["the phases into which the crystal would decompose, in its place", "O₂ gas at 1000 K and 1 bar", "solid SrO from the Materials Project", "solid SrHfO₃ from the Materials Project", "solid Sr₁₀Al₆O₁₉ from the Materials Project"]}, "unpaired_electrons": {"0": 1, "-1": 0}, "capture_of_a_carrier": {"charge_before": 0, "captures": "electron", "zero_phonon_line_eV": 4.08, "relaxation_energy_eV": 1.45, "mean_phonon_energy_meV": 52, "huang_rhys_factor": 27.9, "classical_barrier_to_nonradiative_capture_eV": 1.2, "emission_peak_if_radiative_eV": 2.63, "emission_width_at_300_K_eV": 0.74}}, "ground_state": {"method": "r²SCAN", "program": "our DFT code", "energy_above_hull_meV_per_atom": 25, "magnetic_order": "none"}, "notes_on_the_results": {"notes": ["The perfect crystal gains by a distortion that a defect or a carrier set off in another calculation, so it is probably unstable at 0 K, and these numbers are for the undistorted form.", "Aligned by the mean electrostatic potential, HSE06's valence-band top lies 0.69 eV below r²SCAN's, and its conduction-band bottom 0.33 eV above r²SCAN's, whose gap is 4.25 eV with the supercell's settings. These values leave out spin–orbit coupling, which hardly changes the ground state's gap. Unless it is said below, a deep level stays put while those edges move, so its depth changes by that edge's shift.", "The formation energies and levels are from single points in our DFT code with r²SCAN, at the same k-point, on the structures that VASP relaxed: the perfect cell's and the defect's at charges of +3, +2, +1, 0 and −1, and also as the trapped hole distorts it. The elements' energies are our DFT code's too, as the chemical potentials are. The structures, the spins, the orbitals that decide which states count and the relaxation that follows a capture are VASP's. So are r²SCAN's own gap and band edges above, and the energy by which the perfect crystal traps a carrier, which therefore compares only roughly with the energies here.", "At the level (0/−1) the hole is localised on a pair of O that were 2.79 Å apart. Its energy is taken from the orbital that it empties, in the distorted cell with that orbital filled, since r²SCAN would spread it out, and moves with the valence-band top from r²SCAN to HSE06. It isn't known whether the defect can turn positive, since no starting structure put a second hole into the first one's distortion.", "At a charge of −1, it has 6 O at 1.97 Å, where Hf had 6 O at 2.05 to 2.09 Å. At a charge of 0 the defect has the localised hole. It is shared by two O, which close from 2.79 to 2.39 Å and hold 55% and 32% of its orbital.", "At a charge of +1 it or the atoms near it can rearrange, but the best such structure that was found didn't come out stable: it has 6 O at 1.84 to 1.96 Å, where Hf had 6 O at 2.05 to 2.09 Å, and lies 0.3 Å off the site, and 2 O atoms have moved 0.6 to 0.7 Å off their sites, and two O have formed a bond of 1.55 Å.", "These energies put the crystal 25 meV per atom above its competing phases of other formulas, which is within the functional's error, so it is taken as level with them, which narrows the chemical potentials' range or fixes them.", "At a charge of 0 the defect can capture an electron from the conduction-band bottom, which frees 4.08 eV. The atoms then move, by 6.1 amu^½ Å in mass-weighted distance, and give 1.45 eV to phonons, so the emission peaks at 2.63 eV. Of that relaxation, 0.44 eV is the correction for the cell's size, mostly for the ions' polarisation beyond it. The motion and its forces are only those within the cell. By the forces that set off that motion, the phonons' mean energy is 52 meV, and so the Huang–Rhys factor is 28. That makes the band 0.64 eV wide at half its height in the cold, and 0.74 eV at 300 K. The two states' parabolas cross 1.2 eV up, which is the classical barrier to capture without light. Any error in HSE06's gap passes into these energies. Stiff modes rule the phonons' mean energy, so the Huang–Rhys factor is a lower bound. In our tests in GaN, this method's emission peaks were 0.15 to 0.9 eV too low.", "At a charge of +2, r²SCAN's own state would be stable. It is left out, since this method can't put a further hole's energy on the same footing as the trapped first one's, so the defect may well turn positive.", "A state at a charge of +2 isn't counted, since this method can't put a further, loosely held hole on the same footing as the trapped first one.", "By this method a hole also traps itself in the perfect crystal, by 0.80 eV, so no more than the rest of its depth binds it to the defect.", "O₂ is taken as no richer than at 1000 K and 1 bar, and all else is at 0 K. With the Fermi level less than 3.31 eV below the conduction-band bottom its energy is below zero, so it would form until it had pushed the Fermi level back.", "Only the nearest neighbours are listed, so longer bonds may be left out. HSE06 often makes so wide a gap too narrow, by a few tenths of an eV or, in the widest, by over 2 eV, so levels may lie further from one edge or both than is given, and one just inside the true gap may be missed. The edges' error also passes into the formation energies of charged states, and of those with a shallow or localised carrier.", "With two or more holes, this defect may have a lower structure than the search found, since two O atoms can then bond, and not every pair was tried. So the values that this is likeliest to change aren't given, and the others are for the structures that were found.", "The remaining notes are on the crystal's structure and ground state.", "Another structure of this formula, one from the Materials Project in space group P4_2/ncm, lies 13 meV per atom below the crystal."]}, "run_times": {"this_property": ["Our DFT code, r²SCAN single point (7 atoms, 100 k-points): 8 s on 4 vCPUs (AMD EPYC).", "Our DFT code, HSE06 single point with band energies (7 atoms, 75 k-points, bands at 3 k-points): 24 s on 16 vCPUs (AMD EPYC).", "Our DFT code, r²SCAN single point with band energies (7 atoms, 243 k-points, bands at 4 k-points): 8 s on 4 vCPUs (AMD EPYC).", "Our DFT code, r²SCAN DFPT Γ-point phonons, permittivity and Born charges with their ground state (7 atoms, 100 k-points, further k-points of its own for the field's response): 38 s on 4 vCPUs (AMD EPYC).", "pydefect, finite-size charge corrections, 22 runs: 2 to 3 s each on 4 vCPUs (AMD EPYC), summing to 56 s.", "Our DFT code, r²SCAN single point, 7 runs (63 atoms, 1 k-point): from 30 s to 74 s (both of those: charged cell) on 4 vCPUs (Intel Xeon), summing to 5.8 min.", "Our DFT code, r²SCAN single point with band energies (7 atoms, 243 k-points, bands at 19 k-points): 8 s on 4 vCPUs (Intel Xeon).", "Its runs, timed or not, include those on the perfect crystal, and any on an element, but not those behind its hull of competing phases."]}}